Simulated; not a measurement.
{"formula": "Ge2TeSe", "space_group": "R3m", "property": "Pockels effect", "method": {"name": "r²SCAN perturbation theory for χ⁽²⁾, the Raman tensors and the Born charges, and r²SCAN+rVV10 finite displacements for the vibrations at Γ, in a clamped cell at 0 K and at low optical frequency", "program": "The DFT code, with our own scripts for combining those by Veithen, Gonze and Ghosez's formula", "known_error": "The error of these figures isn't known, since our tests against measurement counted no such run."}, "notes": ["If spin–orbit coupling, which this response leaves out, makes the real gap narrower than r²SCAN's is without it, the electrons' response is probably larger, and if it closes or inverts the gap these values don't hold.", "The remaining notes are on the crystal's structure and ground state.", "With spin–orbit coupling a gap in r²SCAN+rVV10 is usually too narrow, so it needn't be nearer the real one than the gap without."], "caution": "Some of these results are doubtful; see the notes after them.", "values": {"largest_r_pm_per_V": null, "largest_n3r_pm_per_V": null, "largest_n3r_over_the_permittivity_along_the_field_pm_per_V": null}, "structure": {"cell": {"a": 3.941, "c": 23.933}, "sites": [["Ge", "3a", 0, 0, 0], ["Ge", "3a", 0, 0, 0.17], ["Te", "3a", 0, 0, 0.5681], ["Se", "3a", 0, 0, 0.3864]], "relaxed_in": "r²SCAN+rVV10", "starting_structure": "a calculated one from the Alexandria database"}, "ground_state": {"method": "r²SCAN+rVV10", "program": "dft", "energy_above_hull_meV_per_atom": 85, "magnetic_order": "none"}, "notes_on_the_results": {"notes": ["This run failed a check, so its figures are only in these notes, as calculated, and aren't given as values. In r²SCAN+rVV10 the gap is only 0.26 eV, under our limit of 0.3 eV, below which a response of third order may be far off.", "The electrons' response keeps r²SCAN's own gap, which is about 0.6 eV on its k-mesh, though a mesh can miss the band edges. The cell is clamped, as above its acoustic resonances, so the part that a piezoelectric strain adds is left out.", "r in pm/V, with its electrons' and its ions' parts in brackets, and x along a and z along c: r₃₃ = +14.6 (+9.55, +5.08), r₅₁ = +6.29 (+2.22, +4.07), r₂₂ = +3.22 (+1.70, +1.51), r₁₃ = +0.84 (+1.78, −0.94), and symmetry gives the rest.", "The largest coefficient for any polarisation of the light and direction of the field is 14.6 pm/V, for light polarised along c and a field along c. The clamped permittivity along that field is 16.0.", "Of that coefficient, taken as positive, the electrons give +9.55 pm/V and the ions +5.08. The ions' largest parts come from the vibrations at 204 cm⁻¹ (+2.67 pm/V, with its kinetic energy 60% on Ge, 29% on Te and 11% on Se) and 71 cm⁻¹ (+2.33 pm/V, with 37% on Ge, 35% on Se and 28% on Te).", "The electrons' refractive index n at low frequency is 4.103 for light polarised across c and 3.679 along it. A field E changes the refractive index n by −n³rE/2.", "The product n³r reaches 728 pm/V, for about the same light and field as r.", "The ratio of n³r to the clamped permittivity along the field reaches 45.6 pm/V, for about the same light and field as r.", "The remaining notes are on the crystal's structure and ground state.", "Another structure of this formula, one from the Materials Project in space group R-3m, whose strongest bonds, judged by their lengths, form a three-dimensional network, lies 11 meV per atom below the crystal.", "In r²SCAN+rVV10, a gap as narrow as this crystal's is often half the real one, or less."]}, "run_times": {"this_property": ["r²SCAN DFPT Raman tensors and χ⁽²⁾ with their ground state (4 atoms, 6×6×6 k-mesh, 14×14×14 k-mesh for the density and further k-points of its own for the field's response): 2.2 min on 16 vCPUs (AMD EPYC).", "r²SCAN+rVV10 finite-difference Γ-point phonons with their ground state (4 atoms, 256 k-points): 17 s on 16 vCPUs (AMD EPYC).", "r²SCAN DFPT permittivity and Born charges with their ground state (4 atoms, 256 k-points, 864-point k-mesh for the density and further k-points of its own for the field's response): 77 s on 4 vCPUs (AMD EPYC).", "Together these used 46 vCPU-minutes."]}}